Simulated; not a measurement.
{"material": "amorphous SiO₂/largely crystalline HfO₂ with an oxide layer of 50% Lu and 50% Sr", "family": "dipole layers between amorphous silica and largely crystalline hafnia", "design": {"dopant": "Sr", "codopant": "Lu", "share": 50}, "added_cations_1e14_per_cm2": {"Lu": 3.63, "Sr": 3.63}, "method": "Learned potentials made this structure. NEP89 quenched the two films, and PET-MAD relaxed them, and then, with every mass set to 25 u, melted the middle of the stack at 5000 K, held it at 3200 K for 4.5 ps, cooled it to 1400 K in 9 ps and then to 100 K, and relaxed it. r²SCAN at 500 eV (PAW, Γ point, dipole correction) then relaxed it for up to 12 steps, towards 0.12 eV/Å. Atoms tagged 0 stayed where the potentials put them, and those tagged 2 moved as one body. The undoped stacks' and crystalline oxides' values were calculated beforehand in the DFT code, with the same PAW files. A threshold shift is the vacuum step of a blank, which is the same stack with a layer of HfO₂, less this stack's.", "check_against_measurements": "This method missed its check: for six elements, differences between mean shifts were 0.32 V off, where 0.25 was allowed and predicting no change gives 0.44. That supports a large change's direction, and not its size. The other quantities are unchecked. No measured shift was compared for Lu. Measured with Sr alone, in other stacks: the most negative of five caps of unknown dose (Kirsch et al., Applied Physics Letters, 2008), whose shifts were 0.25 to 0.6 V in size (Sivasubramani et al., VLSI Symposium 2007).", "limits": "There is no silicon channel, gate metal or fixed charge, and the layer was put at the interface by hand. The potentials have no explicit long-range electrostatics. PET-MAD's energies favour large dipoles more than r²SCAN's do, so it probably exaggerates differences between layers. The slab's free faces can set its gap. The melt's height is fixed by an assumed volume for each oxide, which the added thickness mostly repeats.", "note": "This is one small glass. Its step scatters from glass to glass by 0.6 to 1.2 V, depending on the layer, so only the mean of many is a prediction. A state's shares are as the DFT code divides it among the atoms, and another division would give other shares.", "zero_of_the_shifts": "The blank only adds HfO₂ to HfO₂, which should shift nothing, yet its vacuum step lies 0.26 ± 0.05 V from that of the stack with no layer, for an unknown cause. So the zero of these shifts is unsure by about that much, and those from the blank were mostly more negative than the measured ones.", "threshold_shift_of_all_cells_V": {"mean": -0.801, "standard_error": 0.08, "cells": 128, "mean_from_the_stack_with_no_layer": -0.537}, "r2SCAN": {"vacuum_step_hafnia_less_silica_eV": -1.504, "slab_gap_eV": 3.473, "highest_filled_state_shares": {"O": 0.93, "Si": 0.06, "Hf": 0.0, "Sr": 0.01, "Lu": 0.0}, "lowest_empty_state_shares": {"O": 0.39, "Si": 0.0, "Hf": 0.6, "Sr": 0.0, "Lu": 0.0}, "threshold_shift_V": -0.136, "largest_force_left_eV_per_angstrom": 0.074, "dopants": {"Lu": {"effective_coordination_number": 5.42, "oxygen_bond_angstrom": 2.207, "share_of_its_oxygens_on_Si": 0.48, "share_of_its_oxygens_on_Hf": 0.62}, "Sr": {"effective_coordination_number": 4.87, "oxygen_bond_angstrom": 2.513, "share_of_its_oxygens_on_Si": 0.94, "share_of_its_oxygens_on_Hf": 0.11}}, "Si_O_Si_bridges": 39, "oxygens_on_one_Si": 18, "O_O_bonds": 0}, "HSE06_on_that_structure": {"vacuum_step_hafnia_less_silica_eV": -1.587, "slab_gap_eV": 4.604}, "structure_from_the_learned_potentials": {"cell_angstrom": [10.5, 10.5, 29.0], "elements": "O O Si O Si O Si O O O O Si O Si O O Si O O O O O O Si O O O O Si O O O Si Si Si O O Si O O Si O Si O O Si Si O O Si O Si Si O Si Si O O O O O O O O O O O Si O O Si Si O O Hf Hf O O O Hf Hf O O O O Hf Hf O Hf O Hf Hf O O O O O O O Hf Hf O O O O O O O O O Hf Hf O O O Hf Hf O O Hf O Hf O O O O Hf O Hf Hf O Hf Hf O O O O O Hf O Hf O O O O O Sr Lu Lu O O Sr O O O O Lu Sr O Lu O Sr", "tags": "000011001110110101010000001100001000010110110011101011110100011001001010111221221112122122212111212211112111122112121222212221112221122212121221111111111111111111", "positions_angstrom": [[2.664, 7.051, 7.459], [5.564, 3.476, 7.93], [6.219, 0.589, 6.96], [2.446, 10.055, 8.87], [3.35, 8.888, 16.684], [6.91, 1.48, 10.601], [6.163, 3.412, 6.43], [1.375, 8.033, 5.426], [0.483, 8.417, 13.587], [7.375, 6.847, 10.31], [2.175, 6.404, 14.061], [8.824, 4.387, 7.248], [4.337, 8.032, 17.709], [5.382, 1.874, 11.184], [7.292, 1.156, 8.072], [2.651, 5.294, 11.756], [5.41, 6.345, 5.936], [3.994, 7.11, 9.8], [6.736, 7.254, 5.627], [0.702, 9.126, 10.49], [0.376, 8.959, 7.678], [8.032, 5.595, 7.928], [9.531, 3.603, 8.488], [0.558, 3.048, 8.51], [3.46, 4.846, 8.508], [6.916, 9.828, 6.226], [4.354, 0.639, 11.023], [9.121, 10.262, 9.387], [0.179, 8.973, 6.079], [4.008, 6.889, 5.242], [3.392, 2.081, 8.53], [5.607, 4.732, 5.612], [1.041, 2.757, 14.77], [7.649, 8.38, 6.418], [3.836, 6.4, 8.386], [9.908, 4.815, 6.107], [5.872, 1.86, 5.963], [9.548, 7.652, 13.206], [5.21, 6.528, 7.535], [2.92, 8.617, 12.584], [2.469, 4.993, 13.306], [7.77, 8.082, 8.028], [7.169, 8.266, 11.233], [9.735, 7.34, 9.333], [9.162, 8.438, 5.78], [3.307, 0.58, 7.908], [8.228, 6.869, 8.925], [8.809, 7.512, 14.669], [2.136, 1.607, 14.536], [0.934, 4.253, 6.002], [1.387, 3.398, 16.248], [4.21, 3.451, 8.794], [7.587, 0.366, 9.546], [7.936, 3.398, 16.161], [10.285, 9.005, 9.225], [5.325, 3.531, 13.952], [0.987, 2.714, 5.38], [4.807, 3.252, 10.346], [1.383, 4.032, 7.531], [1.86, 5.415, 5.368], [4.829, 0.07, 7.656], [1.014, 3.058, 10.024], [6.85, 9.499, 10.163], [2.594, 0.757, 6.453], [7.766, 3.491, 6.448], [5.196, 2.892, 15.447], [0.278, 0.039, 5.573], [2.464, 6.873, 5.839], [8.474, 8.48, 12.191], [0.528, 1.597, 7.762], [2.073, 8.018, 13.803], [1.073, 1.298, 6.232], [7.526, 7.017, 19.945], [10.102, 3.493, 20.061], [6.059, 6.889, 18.462], [2.452, 8.723, 23.337], [0.982, 8.726, 21.944], [9.989, 1.961, 18.034], [8.953, 8.734, 21.736], [2.454, 1.721, 23.336], [8.586, 8.727, 19.666], [10.088, 10.492, 19.951], [4.86, 1.841, 18.02], [1.307, 10.474, 23.758], [9.968, 2.348, 14.721], [2.453, 5.219, 23.334], [10.37, 3.472, 22.221], [7.557, 3.574, 19.637], [7.707, 5.224, 23.321], [3.751, 6.972, 23.707], [5.116, 6.973, 22.231], [3.548, 1.728, 19.593], [3.75, 10.472, 23.712], [4.185, 10.275, 16.618], [7.555, 10.477, 19.661], [10.175, 10.449, 16.51], [8.953, 1.723, 21.739], [7.429, 1.713, 17.991], [0.985, 5.222, 21.938], [5.114, 10.473, 22.234], [8.672, 5.247, 19.573], [6.473, 4.594, 13.611], [4.896, 10.329, 19.787], [10.097, 6.951, 20.128], [3.699, 8.727, 21.751], [2.106, 5.358, 18.112], [7.439, 5.575, 17.885], [4.74, 3.448, 20.162], [4.889, 5.225, 18.117], [6.228, 8.724, 21.938], [5.117, 3.472, 22.231], [8.799, 1.638, 16.28], [9.892, 8.432, 18.093], [6.231, 1.721, 21.944], [3.895, 4.357, 13.778], [10.372, 6.973, 22.22], [0.74, 0.072, 18.268], [9.004, 6.976, 23.689], [6.56, 10.471, 23.756], [7.706, 8.724, 23.323], [8.956, 5.225, 21.736], [0.926, 3.615, 18.229], [1.306, 3.473, 23.758], [9.002, 10.476, 23.7], [3.703, 1.72, 21.75], [10.126, 5.282, 18.115], [6.202, 0.138, 18.026], [7.442, 0.093, 16.138], [7.708, 1.722, 23.327], [10.368, 10.476, 22.224], [3.751, 3.469, 23.707], [3.43, 8.755, 19.669], [8.66, 1.882, 19.659], [6.231, 5.224, 21.937], [6.561, 3.477, 23.752], [1.309, 6.97, 23.752], [2.288, 7.096, 19.908], [9.001, 3.475, 23.692], [0.845, 6.919, 18.547], [3.702, 5.219, 21.751], [3.556, 5.131, 19.612], [0.984, 1.724, 21.942], [6.562, 6.975, 23.751], [4.84, 7.012, 20.103], [1.225, 3.977, 13.662], [7.112, 8.633, 17.898], [8.732, 4.826, 14.41], [6.366, 3.622, 17.609], [8.718, 8.885, 16.27], [9.81, 6.207, 12.562], [5.745, 8.034, 11.925], [0.643, 5.589, 10.645], [2.314, 10.419, 19.816], [2.322, 3.409, 19.674], [2.705, 8.528, 15.266], [2.12, 1.56, 17.94], [4.046, 8.978, 10.885], [1.674, 0.808, 10.842], [2.031, 8.844, 17.767], [3.487, 1.779, 16.148], [5.402, 2.385, 12.74], [5.114, 5.612, 11.618]]}, "structure_after_r2SCAN": {"cell_angstrom": [10.5, 10.5, 29.0], "elements": "O O Si O Si O Si O O O O Si O Si O O Si O O O O O O Si O O O O Si O O O Si Si Si O O Si O O Si O Si O O Si Si O O Si O Si Si O Si Si O O O O O O O O O O O Si O O Si Si O O Hf Hf O O O Hf Hf O O O O Hf Hf O Hf O Hf Hf O O O O O O O Hf Hf O O O O O O O O O Hf Hf O O O Hf Hf O O Hf O Hf O O O O Hf O Hf Hf O Hf Hf O O O O O Hf O Hf O O O O O Sr Lu Lu O O Sr O O O O Lu Sr O Lu O Sr", "tags": "000011001110110101010000001100001000010110110011101011110100011001001010111221221112122122212111212211112111122112121222212221112221122212121221111111111111111111", "positions_angstrom": [[2.664, 7.051, 7.459], [5.564, 3.476, 7.93], [6.219, 0.589, 6.96], [2.446, 10.055, 8.87], [3.286, 8.902, 16.187], [6.95, 1.49, 10.593], [6.163, 3.412, 6.43], [1.375, 8.033, 5.426], [0.371, 8.43, 13.295], [7.283, 6.88, 10.25], [2.059, 6.416, 13.625], [8.824, 4.387, 7.248], [4.269, 8.042, 17.184], [5.416, 1.909, 11.119], [7.292, 1.156, 8.072], [2.696, 5.307, 11.381], [5.41, 6.345, 5.936], [4.019, 7.16, 9.746], [6.736, 7.254, 5.627], [0.637, 9.198, 10.48], [0.376, 8.959, 7.678], [8.032, 5.595, 7.928], [9.531, 3.603, 8.488], [0.558, 3.048, 8.51], [3.46, 4.846, 8.508], [6.916, 9.828, 6.226], [4.354, 0.726, 10.944], [9.069, 10.251, 9.36], [0.179, 8.973, 6.079], [4.008, 6.889, 5.242], [3.392, 2.081, 8.53], [5.607, 4.732, 5.612], [0.966, 2.747, 14.206], [7.649, 8.38, 6.418], [3.836, 6.4, 8.386], [9.908, 4.815, 6.107], [5.872, 1.86, 5.963], [9.478, 7.653, 12.846], [5.21, 6.528, 7.535], [2.785, 8.709, 12.206], [2.417, 5.004, 12.906], [7.77, 8.082, 8.028], [7.053, 8.333, 11.104], [9.714, 7.36, 9.316], [9.162, 8.438, 5.78], [3.307, 0.58, 7.908], [8.215, 6.87, 8.917], [8.722, 7.404, 14.288], [2.053, 1.598, 13.874], [0.934, 4.253, 6.002], [1.392, 3.315, 15.689], [4.21, 3.451, 8.794], [7.565, 0.378, 9.514], [7.841, 3.371, 15.635], [10.252, 9.031, 9.208], [5.264, 3.64, 13.719], [0.987, 2.714, 5.38], [4.851, 3.292, 10.322], [1.383, 4.032, 7.531], [1.86, 5.415, 5.368], [4.829, 0.07, 7.656], [1.016, 3.032, 10.017], [6.721, 9.535, 10.012], [2.594, 0.757, 6.453], [7.766, 3.491, 6.448], [5.081, 3.03, 15.209], [0.278, 0.039, 5.573], [2.464, 6.873, 5.839], [8.41, 8.592, 11.964], [0.528, 1.597, 7.762], [1.964, 8.032, 13.386], [1.073, 1.298, 6.232], [7.436, 7.0, 19.395], [10.026, 3.483, 19.48], [5.976, 6.879, 17.915], [2.36, 8.708, 22.76], [0.889, 8.711, 21.366], [9.904, 1.951, 17.464], [8.86, 8.719, 21.159], [2.362, 1.706, 22.759], [8.483, 8.72, 19.108], [9.979, 10.484, 19.386], [4.758, 1.804, 17.5], [1.214, 10.459, 23.18], [9.897, 2.351, 14.193], [2.361, 5.204, 22.757], [10.277, 3.457, 21.644], [7.484, 3.562, 19.094], [7.614, 5.209, 22.744], [3.659, 6.956, 23.13], [5.024, 6.958, 21.654], [3.443, 1.702, 19.042], [3.657, 10.457, 23.135], [4.109, 10.285, 16.077], [7.45, 10.463, 19.114], [10.07, 10.444, 15.949], [8.86, 1.708, 21.162], [7.34, 1.689, 17.442], [0.892, 5.206, 21.361], [5.021, 10.458, 21.656], [8.587, 5.237, 18.995], [6.358, 4.749, 13.384], [4.792, 10.306, 19.247], [10.012, 6.919, 19.545], [3.606, 8.712, 21.174], [2.011, 5.335, 17.54], [7.353, 5.566, 17.33], [4.646, 3.44, 19.581], [4.787, 5.24, 17.558], [6.136, 8.709, 21.36], [5.025, 3.457, 21.654], [8.687, 1.623, 15.726], [9.818, 8.44, 17.544], [6.138, 1.706, 21.367], [3.786, 4.348, 13.485], [10.279, 6.958, 21.642], [0.628, 0.057, 17.706], [8.911, 6.961, 23.112], [6.468, 10.456, 23.178], [7.613, 8.709, 22.746], [8.864, 5.21, 21.159], [0.837, 3.599, 17.673], [1.214, 3.458, 23.18], [8.909, 10.461, 23.122], [3.61, 1.705, 21.173], [10.038, 5.259, 17.517], [6.101, 0.133, 17.471], [7.316, 0.09, 15.582], [7.615, 1.707, 22.75], [10.276, 10.461, 21.647], [3.658, 3.454, 23.13], [3.324, 8.755, 19.126], [8.569, 1.866, 19.09], [6.138, 5.209, 21.36], [6.469, 3.462, 23.175], [1.216, 6.955, 23.175], [2.192, 7.078, 19.324], [8.908, 3.46, 23.115], [0.753, 6.902, 17.968], [3.61, 5.204, 21.173], [3.459, 5.127, 19.037], [0.892, 1.709, 21.365], [6.47, 6.96, 23.173], [4.747, 6.997, 19.543], [1.132, 4.01, 13.158], [7.023, 8.627, 17.359], [8.686, 4.849, 13.999], [6.251, 3.61, 17.096], [8.599, 8.885, 15.759], [9.733, 6.239, 12.157], [5.658, 8.137, 11.836], [0.646, 5.543, 10.357], [2.197, 10.406, 19.292], [2.228, 3.389, 19.101], [2.638, 8.508, 14.805], [2.034, 1.516, 17.386], [4.01, 9.114, 10.587], [1.629, 0.827, 11.027], [1.957, 8.867, 17.24], [3.354, 1.787, 15.62], [5.478, 2.388, 12.672], [5.126, 5.749, 11.457]]}, "run_times": ["melt and quench of 2 cells with the learned potential PET-MAD, 64 runs (162 atoms): 1,963 to 6,374 s each on 4 vCPUs (AMD EPYC, Intel Xeon).", "r²SCAN relaxation, 128 runs (162 atoms): 132 to 959 s each on 16 vCPUs (AMD EPYC, Intel Xeon).", "HSE06 single point, 4 runs (162 atoms): 443 to 1,154 s each on 16 vCPUs (AMD EPYC, Intel Xeon)."]}